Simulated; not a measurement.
{"formula": "Cu(C4H4N2)(SCN)", "space_group": "P2_1", "property": "band gap under pressure", "method": {"name": "r²SCAN+rVV10, from cells of slightly less and more volume with the shape and atoms relaxed, at 0 K", "program": "dft", "known_error": "In our tests of r²SCAN on nine mostly stiff crystals without moments, the gap's dE/d ln V was on average 1.0 eV from the measured one and its dE/dP 7 meV per GPa, though a soft crystal's error per GPa can be many times that."}, "notes": ["Its molecules, chains or layers are only weakly bound to one another, so the modulus, and any slope per GPa, is rough.", "The remaining notes are on the crystal's structure and ground state.", "r²SCAN+rVV10 puts Cu's and Ag's filled d levels too high, so such a compound's gap is typically 0.6 to 1.1 eV too narrow, and can close."], "caution": "Some of these results are doubtful; see the notes after them.", "values": {"gap_slope_with_pressure_meV_per_GPa": -33.0, "gap_slope_with_log_volume_eV": 0.61, "least_direct_gap_slope_with_log_volume_eV": 0.63, "hydrostatic_bulk_modulus_GPa": 18.6}, "structure": {"cell": {"a": 3.695, "b": 10.457, "c": 8.198, "beta": 98.17}, "sites": [["Cu", "2a", 0.2016, 0, 0.0967], ["C", "2a", 0.1078, 0.8489, 0.5483], ["C", "2a", 0.194, 0.7192, 0.5462], ["C", "2a", 0.2881, 0.2895, 0.0848], ["C", "2a", 0.3052, 0.6728, 0.404], ["C", "2a", 0.3201, 0.7581, 0.2753], ["N", "2a", 0.1264, 0.928, 0.4229], ["N", "2a", 0.2335, 0.8818, 0.2854], ["N", "2a", 0.2443, 0.1789, 0.097], ["H", "2a", 0.019, 0.893, 0.6557], ["H", "2a", 0.1707, 0.6583, 0.6508], ["H", "2a", 0.3812, 0.5738, 0.3914], ["H", "2a", 0.403, 0.7285, 0.1595], ["S", "2a", 0.3452, 0.4447, 0.0697]], "relaxed_in": "r²SCAN+rVV10", "starting_structure": "a measured one from the Crystallography Open Database"}, "ground_state": {"method": "r²SCAN+rVV10", "program": "dft", "energy_above_hull_meV_per_atom": 309, "band_gap_eV": 1.48, "magnetic_order": "none"}, "notes_on_the_results": {"notes": ["With 2% less and more volume (steps of 0.02 in ln V), and the shape and atoms relaxed, the pressure changes by +0.40 and −0.35 GPa, which is a bulk modulus of 18.6 GPa. Each 1% of volume changes a by 0.42%, b by 0.14% and c by 0.36%, and the angles too.", "The r²SCAN+rVV10 gap changes by −13 meV when squeezed and by +12 meV when stretched, so dE/d ln V is 0.61 eV and dE/dP is −33.0 meV per GPa.", "The gap stays direct, so the least direct gap has nearly the same slope.", "A slope of under 1 eV in the volume is within the method's error, so even its sign is unsure.", "The remaining notes are on the crystal's structure and ground state.", "Its volume ends 7% smaller than in the measured structure from which it began. The calculation leaves out thermal and zero-point expansion."]}, "run_times": {"this_property": ["r²SCAN+rVV10 relaxation in a fixed cell, 9 runs (28 atoms, 120 k-points): from 24 s (1 step) to 66 s (9 steps) on 16 vCPUs (AMD EPYC), summing to 6.2 min.", "r²SCAN+rVV10 single point with band energies, 3 runs (28 atoms): from 11 s (36 k-points, bands at 74 k-points) to 16 s (40 k-points, bands at 74 k-points) on 16 vCPUs (AMD EPYC), summing to 41 s.", "Together these used 1.8 vCPU-hours."]}}